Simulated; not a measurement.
{"formula": "SmGa", "space_group": "Cmcm", "property": "electric field gradients and quadrupole couplings", "method": {"name": "r²SCAN", "program": "our DFT code", "known_error": "These runs use our DFT code's usual PAW data, as the ground state did."}, "notes": ["The gradients are for atoms at rest. Vzz is the tensor's principal value of largest size. A coupling is the size of eQVzz/h, for the isotope's tabulated quadrupole moment Q (Stone, IAEA, INDC(NDS)-0833, 2021).", "In our tests on five metals of lanthanides with 4f in the core, each relaxed in both codes, our DFT code's and VASP's gradients at atoms other than the lanthanide and Pt differed by up to a quarter, and small ones and their asymmetries by more.", "Any hyperfine field from the 4f moments of Sm is left out.", "The remaining notes are on the crystal's structure and ground state.", "Sm is calculated as trivalent, with its 4f electrons held in the core, so their moment and levels are left out. Its PAW file is pslibrary's, regenerated with an added f projector that was set by agreement with VASP."], "caution": "Some of these results are doubtful; see the notes after them.", "structure": {"cell": {"a": 4.412, "b": 11.103, "c": 4.135}, "sites": [["Sm", "4c", 0, 0.1397, 0.25], ["Ga", "4c", 0, 0.4283, 0.25]], "relaxed_in": "r²SCAN", "starting_structure": "a calculated one from the Materials Project"}, "values": {"sites": {"Sm": {"Vzz_1e21_V_per_m2": null}, "Ga": {"Vzz_1e21_V_per_m2": 3.06, "asymmetry": 0.97, "isotope": "69Ga", "quadrupole_coupling_size_MHz": 12.7, "highest_NQR_line_MHz": 7.25}}}, "ground_state": {"method": "r²SCAN", "program": "our DFT code", "energy_above_hull_meV_per_atom": 0, "magnetic_order_without_4f_moments": "ferromagnetic"}, "notes_on_the_results": {"notes": ["In 10²¹ V/m², Vzz comes out as −3.02 (asymmetry 0.48) at Sm. That isn't given as a value, since the 4f electrons are frozen as a round shell, which leaves out their own gradient.", "By Löwdin's projections in our DFT code, Ga's p orbital along the axis of Vzz holds 0.73 electrons, and the two across it 0.89 each on average. These counts move charge from anions to cations, so they compare only between sites with like neighbours, and to about 0.03 electron. In our tests an imbalance of under 0.2 electron followed the gradient poorly.", "Where the asymmetry is near 1, Vzz's sign and axis say little.", "The remaining notes are on the crystal's structure and ground state.", "DFT often gives a metal weak moments, outside its 4f shells, that the real one lacks, so this one's may not be real."]}, "run_times": {"this_property": ["Our DFT code, r²SCAN single point with electric field gradients (4 atoms, 10,240 k-points, spin-polarised): 1.8 min on 16 vCPUs (Intel Xeon).", "Our DFT code, r²SCAN single point with electric field gradients on a coarser k-mesh as a check (4 atoms, 3,960 k-points, spin-polarised): 3.2 min on 4 vCPUs (Intel Xeon).", "Our DFT code, r²SCAN single point (4 atoms, 2,048 k-points, spin-polarised): 42 s on 16 vCPUs (AMD EPYC).", "Together these used 53 vCPU-minutes."]}}